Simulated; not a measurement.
{"film": "amorphous In–Ga oxide (In:Ga = 1:2)", "defect": "two H in an oxygen vacancy", "method": "Plane-wave PAW DFT in VASP 6.6.1, with the potentials In_d, Ga_d_GW, Zn, O and H, at 450 eV, in a periodic amorphous cell of about 72 metal atoms, made self-consistent at the one k-point (¼, ¼, ¼). Each run begins with a rough one in PBEsol, which in a charged cell gives a BRMIX warning, as it starts from neutral atoms. Every run is a single point at a structure that r²SCAN relaxed in our DFT code, in a cell that a learned potential had quenched. A defect's structure is a minimum from a search about one site. It needn't be the lowest there, nor its charge the stable one. The cell has one defect for about 100 O, and a uniform background cancels any charge. Its O are matched to the perfect film's by the least movement, which also names any vacant site, and a distance from the defect is from the nearest of that site and its H. r²SCAN and LAK are meta-GGAs, and HSE06 is a screened hybrid. A hyperfine coupling, as ESR or ENDOR sees it, is between the cell's one unpaired electron and a nucleus, with the atoms at rest, scalar relativity and no spin–orbit coupling. It has an isotropic (Fermi contact) part and a dipolar one, and its principal values include both. The core's polarisation is included for O, and left out for the metals. The nuclear g-factors are 5.586 for ¹H, −0.758 for ¹⁷O, 1.231 for ¹¹⁵In, 1.344 for ⁶⁹Ga and 0.350 for ⁶⁷Zn, from PySCF's table. An atom's spin is that within its own sphere, so the atoms' spins add up to less than one, and H's small sphere holds only about 37% of a neutral H atom's. The spread is the share of the atoms over which the spin lies, by the participation ratio of their spins' sizes. The pattern's standard deviation is that in field of all the ESR lines together, resolved splittings included, from the couplings of all the cell's In, Ga and H, taken as those isotopes, over all directions, at a g of 2 and in a much greater field. It isn't one line's width, and where one nucleus gives most of it, ESR may see separate lines. In, Ga and Zn count as bonded to O within 2.65, 2.35 and 2.5 Å, and to H within 2.45, 2.2 and 2.25, and H to O within 1.3.", "film's_making": "The film is modelled by 8 cubic, periodic and stoichiometric cells of 180 atoms, with no surface and no hydrogen of their own. A learned potential cooled each from a melt, at 10 K/ps from 1,900 to 700 K, at no pressure. r²SCAN relaxed the cells to zero pressure, though a cube keeps a shear stress of about 1 GPa, and aged them: it put a vacancy (neutral, and +2) or a proton at each O, or a hydride beside each metal atom, relaxed, undid that and relaxed again, and kept any form that was over 0.04 eV lower with no O–O or metal–metal bond. A wider search can still find lower ones. A sputtered or ALD film isn't made so, and its structure may differ.", "known_errors": "Such a form is almost never the stable one, and many sites have none. Of about 2,100, 99% lay over the mean of the two neighbouring charges in HSE06, and a neutral H atom by 1.7 to 3.2 eV. In eight small radicals in r²SCAN, each element's largest principal values were on average within 3% of those of PySCF with all electrons. In another, whose spin lies in a p orbital of O, r²SCAN's isotropic part there was 50% too large, and HSE06's 4%. At a Zn with spin in its d shell, the core's term that is left out can exceed the isotropic coupling. In six defects' cells in r²SCAN, four k-points moved the largest isotropic coupling by at most 3%, though in three the gap closed, so a larger cell, which wasn't tried, might not hold the electron so. LAK's and HSE06's values are at r²SCAN's structure, and would differ at their own. No second code has repeated a film.", "lab_check": "Against the largest principal values at ten nuclei, of interstitial Zn in ZnSe, H in CaF₂, muonium in MgO and the radicals ZnH, GaO and InO, HSE06's median miss was 5%, with eight within 30%, which passes our bars of 15% and three quarters. r²SCAN's was 5%, and LAK's 6%. But the only Ga and In among them, in GaO and InO, were 46 and 68% too small in HSE06, 30 and 44% in r²SCAN, and 10 and 12% in LAK. We found no measured coupling of a vacancy, or in a film.", "series": "Hyperfine couplings: pairs of H in oxygen vacancies in amorphous In–Ga oxide (In:Ga = 1:2)", "cell": {"name": "cell 2, site 166", "atoms_with_no_defect": "In24 Ga48 O108", "side_Å": 13.1, "film's_density_g/cm³": 5.82}, "charge": "+1", "hydrogen_is": "H₂", "metals_about_the_vacant_site_in_the_perfect_film": "Ga4", "atoms_within_4_Å_of_the_defect_or_described_below,_by_their_numbers_in_this_cell,_xyz_in_Å": "the vacant site: 1.47 -0.25 -0.37; H 179: 0.00 0.00 0.00; H 180: 0.88 -0.13 -0.19; Ga 43: -1.56 -0.15 0.86; Ga 51: 1.92 1.50 0.03; Ga 56: 0.05 0.28 -2.14; O 95: 0.69 -1.47 -2.04; Ga 55: 2.52 -1.94 -1.36; O 103: 2.36 0.26 1.61; Ga 48: 1.39 -1.35 1.62; O 88: -0.40 -1.19 1.95; O 140: 0.88 1.84 -1.54; O 113: 2.07 -2.51 0.36; O 82: -1.75 0.27 -1.79; O 74: 3.60 1.33 -0.65; O 168: 1.02 2.40 1.30; O 138: -1.97 1.38 1.81; O 118: 3.02 -0.52 -3.01; O 107: 4.32 -1.50 -0.79; Ga 42: 4.69 0.07 0.16; O 142: -3.18 -0.99 0.68; In 23: -0.97 3.17 1.30; O 96: -1.54 3.26 -0.72; Ga 31: 2.05 1.65 2.87; O 123: -1.75 -3.22 0.78; Ga 60: -0.12 3.40 -1.86; O 108: 0.24 0.75 -3.93; In 12: 4.32 1.09 -2.69; Ga 47: -1.61 -2.59 2.55; In 17: -2.88 2.02 -1.85; In 15: -3.38 0.84 3.28; In 9: -2.98 -0.97 -3.17", "electrons": "one more than O²⁻, OH⁻, H⁻ and H₂ need", "energy_over_the_mean_of_the_two_neighbouring_charges'_forms_in_HSE06_in_dft,_which_is_positive_if_this_form_is_never_the_stable_one_eV": 2.24, "spin's_spread": {"r²SCAN": 0.042, "LAK": 0.041, "HSE06": 0.039}, "atom_with_the_most_spin_in_its_sphere": {"r²SCAN": "Ga 43", "LAK": "Ga 43", "HSE06": "Ga 43"}, "nuclei,_which_are_any_H_and_the_atoms_with_the_most_spin_or_contact_density": [{"nucleus": "¹H of atom 180", "neighbours_(and_how_many_O_each_metal_has)": "Ga at 1.94 Å (4 O), Ga at 2.15 Å (4 O); nearest O at 2.29 and 2.37 Å; H at 0.910 Å", "spin_in_s,_p_and_d": {"r²SCAN": "0.078 0.003 0.000", "LAK": "0.079 0.003 0.000", "HSE06": "0.079 0.003 0.000"}, "isotropic_coupling_MHz": {"r²SCAN": 316, "LAK": 316, "HSE06": 314}, "principal_values_MHz": {"r²SCAN": [309, 311, 329], "LAK": [308, 310, 329], "HSE06": [307, 309, 327]}}, {"nucleus": "¹H of atom 179", "neighbours_(and_how_many_O_each_metal_has)": "Ga at 1.79 Å (3 O), Ga at 2.16 Å (4 O); nearest O at 2.32 and 2.51 Å; H at 0.910 Å", "spin_in_s,_p_and_d": {"r²SCAN": "0.030 0.011 0.000", "LAK": "0.030 0.012 0.000", "HSE06": "0.030 0.012 0.000"}, "isotropic_coupling_MHz": {"r²SCAN": 118, "LAK": 113, "HSE06": 116}, "principal_values_MHz": {"r²SCAN": [94, 97, 162], "LAK": [89, 92, 159], "HSE06": [92, 95, 161]}}, {"nucleus": "⁶⁹Ga of atom 43", "neighbours": "O at 1.83, 1.84 and 1.90 Å; H at 1.79 Å; nearest metal Ga at 2.97 Å", "from_the_defect_Å": 1.79, "in_the_perfect_film": "O at 1.85, 1.85, 1.87 and 1.88 Å; nearest metal Ga at 2.93 Å", "moved_from_there_Å": 0.18, "spin_in_s,_p_and_d": {"r²SCAN": "0.092 0.099 0.009", "LAK": "0.095 0.102 0.008", "HSE06": "0.092 0.102 0.011"}, "isotropic_coupling_MHz": {"r²SCAN": 1786, "LAK": 1824, "HSE06": 1757}, "principal_values_MHz": {"r²SCAN": [1720, 1722, 1915], "LAK": [1753, 1756, 1962], "HSE06": [1689, 1692, 1890]}}, {"nucleus": "¹⁷O of atom 88", "neighbours_(and_how_many_O_each_metal_has)": "Ga at 1.83 Å (4 O), Ga at 1.90 Å (3 O), Ga at 1.94 Å (5 O)", "from_the_defect_Å": 2.32, "in_the_perfect_film": "Ga at 1.85 Å (5 O), Ga at 1.85 Å (4 O), Ga at 1.98 Å (5 O)", "moved_from_there_Å": 0.31, "spin_in_s,_p_and_d": {"r²SCAN": "0.004 0.054 0.000", "LAK": "0.004 0.056 0.000", "HSE06": "0.004 0.051 0.000"}, "isotropic_coupling_MHz": {"r²SCAN": -38.1, "LAK": -40.5, "HSE06": -35.3}, "principal_values_MHz": {"r²SCAN": [-26.5, -26.6, -61.0], "LAK": [-29.2, -29.6, -62.6], "HSE06": [-24.3, -24.5, -57.3]}}, {"nucleus": "¹⁷O of atom 82", "neighbours_(and_how_many_O_each_metal_has)": "Ga at 1.83 Å (4 O), In at 2.09 Å (5 O), In at 2.23 Å (6 O)", "from_the_defect_Å": 2.51, "in_the_perfect_film": "Ga at 1.87 Å (5 O), Ga at 1.88 Å (4 O), In at 2.14 Å (6 O)", "moved_from_there_Å": 0.71, "spin_in_s,_p_and_d": {"r²SCAN": "0.006 0.043 0.000", "LAK": "0.007 0.047 0.000", "HSE06": "0.006 0.038 0.000"}, "isotropic_coupling_MHz": {"r²SCAN": -58.5, "LAK": -61.2, "HSE06": -56.1}, "principal_values_MHz": {"r²SCAN": [-49.8, -50.1, -75.7], "LAK": [-52.3, -52.8, -78.5], "HSE06": [-48.0, -48.2, -72.0]}}, {"nucleus": "⁶⁹Ga of atom 51", "neighbours": "O at 1.80, 1.82, 1.91 and 2.06 Å; H at 1.94 Å; nearest metal Ga at 2.85 Å", "from_the_defect_Å": 1.85, "in_the_perfect_film": "O at 1.81, 1.84, 1.88 and 1.89 Å; nearest metal Ga at 2.82 Å", "moved_from_there_Å": 0.16, "spin_in_s,_p_and_d": {"r²SCAN": "0.009 0.021 0.009", "LAK": "0.008 0.021 0.009", "HSE06": "0.009 0.023 0.010"}, "isotropic_coupling_MHz": {"r²SCAN": 170, "LAK": 149, "HSE06": 165}, "principal_values_MHz": {"r²SCAN": [152, 152, 205], "LAK": [131, 131, 186], "HSE06": [148, 148, 201]}}, {"nucleus": "¹¹⁵In of atom 15", "neighbours": "O at 2.08, 2.10, 2.11, 2.14 and 2.25 Å; nearest metal Ga at 2.98 Å", "from_the_defect_Å": 4.78, "in_the_perfect_film": "O at 2.09, 2.09, 2.10, 2.14 and 2.21 Å; nearest metal Ga at 2.94 Å", "moved_from_there_Å": 0.19, "spin_in_s,_p_and_d": {"r²SCAN": "0.004 0.002 0.001", "LAK": "0.003 0.002 0.001", "HSE06": "0.003 0.002 0.001"}, "isotropic_coupling_MHz": {"r²SCAN": 110, "LAK": 90, "HSE06": 87}, "principal_values_MHz": {"r²SCAN": [107, 107, 115], "LAK": [87, 87, 95], "HSE06": [84, 84, 92]}}, {"nucleus": "¹¹⁵In of atom 9", "neighbours": "O at 2.11, 2.15, 2.21, 2.23, 2.24 and 2.26 Å; nearest metal Ga at 2.96 Å", "from_the_defect_Å": 4.46, "in_the_perfect_film": "O at 2.07, 2.12, 2.12, 2.14 and 2.25 Å; nearest metal Ga at 3.09 Å", "moved_from_there_Å": 0.33, "spin_in_s,_p_and_d": {"r²SCAN": "0.001 0.001 0.001", "LAK": "0.001 0.001 0.001", "HSE06": "0.001 0.001 0.001"}, "isotropic_coupling_MHz": {"r²SCAN": 38.5, "LAK": 29.3, "HSE06": 29.2}, "principal_values_MHz": {"r²SCAN": [36.6, 37.0, 41.7], "LAK": [27.5, 27.8, 32.7], "HSE06": [27.5, 27.7, 32.4]}}], "ESR_pattern's_standard_deviation_mT": {"whole": {"r²SCAN": 73.1, "LAK": 74.2, "HSE06": 71.6}, "without_the_nucleus_that_adds_most": {"r²SCAN": 15.8, "LAK": 13.4, "HSE06": 13.5}}, "run_times": ["r²SCAN single point with spin, and hyperfine couplings, in VASP (181 atoms): 1,982 s on 16 vCPUs (AMD EPYC).", "LAK single point with spin, and hyperfine couplings, in VASP (181 atoms): 2,572 s on 16 vCPUs (AMD EPYC).", "HSE06 single point with spin, and hyperfine couplings, in VASP (181 atoms): 4,171 s on 32 vCPUs (Intel Xeon)."]}